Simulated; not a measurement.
{"formula": "C7H15NO5", "space_group": "P2_1", "property": "orbital make-up of the electronic states", "method": {"name": "r²SCAN+rVV10, with Löwdin's projections of the states", "program": "our DFT code", "known_error": "In our tests on 61 crystals, our DFT code and VASP agreed within 0.05 eV on a centre and 1 point on a share nine times in ten, but another choice of orbitals often changes a share by 10 to 60% of itself, and typically moves a centre by 0.1 eV, or by 0.3 for an early metal's d and 0.7 for a metal's p."}, "notes": ["Our DFT code projects the states on free atoms' orbitals, made orthogonal by Löwdin's method, and our own script averages over energy, so counts and shares are approximate.", "A shell's centre is the mean energy of the middle 80% of its filled states, over all its element's atoms, and its marks are the means around their 10% and 90% points. Its count includes its share of the bonds, so a formally empty shell has one too.", "Energies are from the valence-band top, and states are counted down to −12 eV. A shell may have gaps between its marks, so its centre is a mean and needn't be a level. Weight in a distant band can pull a mark far out, and the centre too.", "The shares of the highest filled and the lowest empty state are means over any states that are degenerate with them. Those within 0.3 eV can differ, since a flatter band nearby can outweigh that state.", "The rest of the states lies in shells that aren't named, such as most elements' outer s, or in no orbital, as between the atoms.", "The remaining notes are on the crystal's structure and ground state.", "In a crystal of molecules, the gap in r²SCAN+rVV10 was typically 35 to 45% narrower than by G₀W₀ in our tests."], "caution": "Some of these results are doubtful; see the notes after them.", "structure": {"cell": {"a": 5.089, "b": 7.163, "c": 11.08, "beta": 91.62}, "sites": [["C", "2a", 0.0045, 0, 0.1257], ["C", "2a", 0.0944, 0.7986, 0.143], ["C", "2a", 0.1523, 0.7611, 0.2762], ["C", "2a", 0.2055, 0.1375, 0.1754], ["C", "2a", 0.2452, 0.8756, 0.547], ["C", "2a", 0.3647, 0.8961, 0.3232], ["C", "2a", 0.4549, 0.8608, 0.4528], ["H", "2a", 0.0285, 0.2842, 0.6738], ["H", "2a", 0.034, 0.5282, 0.9699], ["H", "2a", 0.0625, 0.2034, 0.8871], ["H", "2a", 0.1342, 0.524, 0.3586], ["H", "2a", 0.1154, 0.1176, 0.3584], ["H", "2a", 0.1819, 0.5197, 0.8291], ["H", "2a", 0.1359, 0.2814, 0.1727], ["H", "2a", 0.3157, 0.905, 0.7908], ["H", "2a", 0.3261, 0.82, 0.0016], ["H", "2a", 0.3881, 0.1296, 0.1264], ["H", "2a", 0.388, 0.4589, 0.5218], ["H", "2a", 0.4313, 0.1809, 0.3331], ["H", "2a", 0.4746, 0.0417, 0.8752], ["H", "2a", 0.4535, 0.2234, 0.5439], ["H", "2a", 0.4662, 0.3792, 0.7345], ["O", "2a", 0.0562, 0.9847, 0.5255], ["O", "2a", 0.2414, 0.5762, 0.2933], ["O", "2a", 0.2753, 0.7819, 0.6436], ["O", "2a", 0.3309, 0.7592, 0.0816], ["O", "2a", 0.3365, 0.9471, 0.8742], ["N", "2a", 0.2738, 0.0938, 0.3046]], "relaxed_in": "r²SCAN+rVV10", "starting_structure": "a measured one from the Crystallography Open Database"}, "values": {"filled_shells": {"C 2p": {"electrons_per_atom": 2.7, "centre_eV": -4.85, "lower_mark_eV": -8.6, "upper_mark_eV": -1.8}, "H 1s": {"electrons_per_atom": 0.6, "centre_eV": -5.37, "lower_mark_eV": -9.5, "upper_mark_eV": -2.0}, "O 2p": {"electrons_per_atom": 4.8, "centre_eV": -3.0, "lower_mark_eV": -7.3, "upper_mark_eV": -0.4}, "N 2p": {"electrons_per_atom": 3.7, "centre_eV": -7.04, "lower_mark_eV": -10.2, "upper_mark_eV": -3.1}}, "shares_within_0.3_eV_of_the_valence_band_top_percent": {"O 2p": 66, "C 2p": 23, "H 1s": 7, "N 2p": 2, "the rest": 3}, "shares_within_0.3_eV_of_the_conduction_band_bottom_percent": {"C 2p": 49, "O 2p": 31, "H 1s": 11, "the rest": 8}, "shares_of_the_highest_filled_state_percent": {"O 2p": 65, "C 2p": 24, "H 1s": 7, "N 2p": 2, "the rest": 2}, "shares_of_the_lowest_empty_state_percent": {"C 2p": 50, "O 2p": 30, "H 1s": 11, "the rest": 8}}, "ground_state": {"method": "r²SCAN+rVV10", "program": "our DFT code", "energy_above_hull_meV_per_atom": 114, "magnetic_order": "none"}, "notes_on_the_results": {"notes": ["What a shell has below the lowest energy that is counted, as in the 2s bands of N, O and F, is left out, so its count can be short. That limit may run through a band here, so the marks and centres of N 2p may depend on it."]}, "run_times": {"this_property": ["Our DFT code, r²SCAN+rVV10 single point with density of states (56 atoms, 60 k-points, 440-point k-mesh for the density of states): 58 s on 16 vCPUs (AMD EPYC)."]}}